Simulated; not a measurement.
{"formula": "MgAl7", "space_group": "Fm-3m", "property": "surface energy and work function", "of": {"face": "(1 1 0)", "termination": "half a plane of Al, with MgAl3 at 1.43 Å beneath it as cut"}, "method": {"name": "r²SCAN on a slab", "program": "dft", "known_error": "In our r²SCAN tests, work functions were 0.2 eV too low on average and up to 0.7 (37 faces of 16 crystals), and five elements' mean surface energies within 21% of measurement; compounds' are untested."}, "notes": ["The surface stress is rough: in our test on one face of a metal, it went from 0.8 to 1.9 N/m with the mesh and the thickness.", "The cut leaves half of one plane on each side, and a face that ends in a whole plane can have very different values.", "The cut breaks 38.8 Al–Al (2.86 Å) and 12.9 Mg–Al (2.86 Å) bonds per nm², for the two new faces together.", "The slab is bare and stoichiometric. A learned potential (PET-OMat) chose its cut and starting positions, from which r²SCAN relaxed it. A reconstruction may have been missed, and no other thickness was tried."], "values": {"surface_energy_J_per_m2": 1.01, "work_function_eV": 4.04, "tensile_surface_stress_averaged_over_directions_N_per_m": 1.5, "outer_atoms_move_out_from_slab_middle_A": {"Al": -0.1}}, "structure": {"cell": {"a": 8.095}, "sites": [["Mg", "4a", 0, 0, 0], ["Al", "4b", 0.5, 0.5, 0.5], ["Al", "24d", 0, 0.25, 0.25]], "relaxed_in": "r²SCAN", "starting_structure": "a calculated one from the Alexandria database", "slab": {"atoms": 32, "thickness_A": 11.4, "surface_cell": {"a": 5.72, "b": 8.1, "gamma": 90.0}}}, "ground_state": {"method": "r²SCAN", "program": "dft", "energy_above_hull_meV_per_atom": 20, "magnetic_order": "none"}, "notes_on_the_results": {"notes": ["Another cut of this face gives 1.02 J/m², as the mean of its two sides."]}, "run_times": {"this_property": ["The learned potential PET-OMat, first guess at the structure, which DFT may not use (8 atoms): 14 s on 4 vCPUs (AMD EPYC).", "The learned potential PET-OMat, screening and relaxations of candidate slabs, 3 runs (at most 112 atoms): from 31 s (1 face) to 92 s (7 faces) on 16 vCPUs (AMD EPYC), summing to 2.6 min.", "r²SCAN relaxation in a fixed cell, 4 runs (cell with vacuum, 4 steps): from 12 s (24 atoms, 49 k-points) to 40 s (32 atoms, 35 k-points) on 16 vCPUs (Intel Xeon), summing to 1.7 min.", "r²SCAN single point, 4 runs (cell with vacuum): from 14 s (24 atoms, 100 k-points) to 34 s (32 atoms, 70 k-points) on 16 vCPUs (Intel Xeon), summing to 93 s.", "r²SCAN single point, 3 runs (8 atoms): from 26 s (1,400 k-points) to 49 s (1,610 k-points) on 4 vCPUs (Intel Xeon), summing to 1.8 min.", "Together these used 1.7 vCPU-hours.", "These runs were for 4 cuts of its faces together."]}}